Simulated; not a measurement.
{"formula": "Gd6Mg23C", "space_group": "Fm-3m", "property": "magnetic moments under pressure", "method": {"name": "r²SCAN, from cells of slightly less and more volume with the shape and atoms relaxed, at 0 K", "program": "dft", "known_error": "In our tests of r²SCAN on three strongly magnetic metals, the net moment's fall with pressure was within 12% of the measured one in two of them, but three times too small in YFe₂, and in 29 crystals whose d ln m/d ln V was 1 or more, another meta-GGA found no magnetic order in half, and typically differed by a factor of two in the rest."}, "notes": ["The remaining notes are on the crystal's structure and ground state.", "r²SCAN can choose the wrong magnetic order in a metal."], "caution": "The crystal's structure or ground state is in some doubt; see the notes after the results.", "structure": {"cell": {"a": 14.257}, "sites": [["Gd", "24e", 0.3213, 0, 0], ["Mg", "4a", 0, 0, 0], ["Mg", "24d", 0, 0.25, 0.25], ["Mg", "32f", 0.12, 0.12, 0.12], ["Mg", "32f", 0.329, 0.329, 0.329], ["C", "4b", 0.5, 0.5, 0.5]], "relaxed_in": "r²SCAN", "starting_structure": "a measured one from the Crystallography Open Database"}, "values": {"log_moment_slope_with_log_volume": 0.07, "hydrostatic_bulk_modulus_GPa": 42.1}, "ground_state": {"method": "r²SCAN", "program": "dft", "energy_above_hull_meV_per_atom": 0, "magnetic_order": "antiferromagnetic"}, "notes_on_the_results": {"notes": ["With 2% less and more volume (steps of 0.02 in ln V), and the shape and atoms relaxed, in the same magnetic order, the pressure changes by +0.88 and −0.81 GPa, which is a bulk modulus of 42.1 GPa.", "The integral of the spin density's size, which is 1.61 μB per atom, changes by −0.13% when squeezed and by +0.14% when stretched, so d ln m/d ln V is 0.07.", "The remaining notes are on the crystal's structure and ground state.", "In its magnetic order, a distortion strains the crystal by up to 0.3%, which is averaged out in the structure that is given."]}, "run_times": {"this_property": ["r²SCAN relaxation in a fixed cell, 5 runs (60 atoms, 64 k-points, spin-polarised): from 1.7 min (1 step) to 3.4 min (4 steps) on 16 vCPUs (AMD EPYC), summing to 12 min."]}}